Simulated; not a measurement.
{"formula": "CoMnN2", "space_group": "I-42d", "property": "orbital make-up of the electronic states", "method": {"name": "r²SCAN, with Löwdin's projections of the states", "program": "our DFT code", "known_error": "In our tests on 61 crystals, our DFT code and VASP agreed within 0.05 eV on a centre and 1 point on a share nine times in ten, but another choice of orbitals often changes a share by 10 to 60% of itself, and typically moves a centre by 0.1 eV, or by 0.3 for an early metal's d and 0.7 for a metal's p."}, "notes": ["Our DFT code projects the states on free atoms' orbitals, made orthogonal by Löwdin's method, and our own script averages over energy, so counts and shares are approximate.", "A shell's centre is the mean energy of the middle 80% of its filled states, over all its element's atoms, and its marks are the means around their 10% and 90% points. Its count includes its share of the bonds, so a formally empty shell has one too.", "What a shell has below the lowest energy that is counted, as in the 2s bands of N, O and F, is left out, so its count can be short.", "Energies are from the Fermi level, and states are counted down to −12 eV. A shell may have gaps between its marks, so its centre is a mean and needn't be a level. Weight in a distant band can pull a mark far out, and the centre too.", "Densities of states are of both spins, and are converged to about 5%, except beside narrow peaks and in dips. Those at the Fermi level are averaged over about 0.1 eV, so beside a steep edge they take in its tail.", "The rest of the states lies in shells that aren't named, such as most elements' outer s, or in no orbital, as between the atoms. Most metals' empty p shells aren't projected on, so their neighbours' counts and shares take in part of that weight.", "The remaining notes are on the crystal's structure and ground state.", "r²SCAN can give a metal moments that are too large, or that the real one lacks, and can choose the wrong order.", "r²SCAN puts the magnetic metals Cr, Fe and Co too low in energy beside many of their compounds, so this crystal's energy above the hull may be too high."], "structure": {"cell": {"a": 4.33, "c": 8.751}, "sites": [["Co", "4a", 0, 0, 0], ["Mn", "4b", 0, 0, 0.5], ["N", "8d", 0.2638, 0.25, 0.125]], "relaxed_in": "r²SCAN", "starting_structure": "a calculated one from the Alexandria database"}, "values": {"filled_shells": {"Co 3d": {"electrons_per_atom": 7.3, "centre_eV": -2.74, "lower_mark_eV": -5.9, "upper_mark_eV": -0.7}, "Mn 3d": {"electrons_per_atom": 5.2, "centre_eV": -3.64, "lower_mark_eV": -6.4, "upper_mark_eV": -1.1}, "N 2p": {"electrons_per_atom": 4.2, "centre_eV": -5.07, "lower_mark_eV": -6.7, "upper_mark_eV": -1.6}}, "states_at_the_fermi_level_per_eV_per_atom": 0.27, "mean_states_per_eV_per_atom_in_ranges_from_the_fermi_level": {"−1.5 to 0 eV": 0.68, "−0.3 to 0 eV": 0.39, "0 to 0.3 eV": 0.28, "0 to 1.5 eV": 0.57}, "shares_at_the_fermi_level_percent": {"Co 3d": 51, "Mn 3d": 22, "N 2p": 20, "the rest": 7}, "states_at_the_fermi_level_per_eV_per_atom_of_its_element": {"Co 3d": 0.56, "Mn 3d": 0.24, "N 2p": 0.11}}, "ground_state": {"method": "r²SCAN", "program": "our DFT code", "energy_above_hull_meV_per_atom": 52, "magnetic_order": "ferrimagnetic"}, "notes_on_the_results": {"notes": ["Within 1.5 eV of the Fermi level the density of states, per eV and atom and averaged over about 0.1 eV, is highest (1.01) at −1.25 eV. Within 1.5 eV of the Fermi level it is lowest (0.26) at +0.45 eV."]}, "run_times": {"this_property": ["Our DFT code, r²SCAN single point with density of states (8 atoms, 9×9×9 k-mesh, 17×17×17 k-mesh for the density of states, spin-polarised): 42 s on 16 vCPUs (AMD EPYC)."]}}